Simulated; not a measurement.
{"material": "amorphous Si₉₁B₉ oxynitride with 38% N", "family": "silicate glasses and oxynitrides", "design": {"base": "Si", "second": "B", "second_percent": 9, "third": null, "third_percent": 0, "fourth": null, "fourth_percent": 0, "nitrogen": 38}, "nominal_atomic_percent": {"B": 3.41, "N": 23.62, "O": 38.54, "Si": 34.43}, "method": "One cell of this glass, which learned potentials quenched from the melt and DFT then relaxed. One cell's values scatter about the glass's. Springs kept the hot anions from pairing. So fast a quench leaves more disorder than a real glass has, and the composition may really crystallise or unmix. VASP then calculated the cells in r²SCAN+rVV10 at one k-point, without spin. A cell counts as relaxed if no force is over 0.15 eV/Å. A learned potential proposes how the ions follow a strain or a field, and directions in which it slides are pinned. That can leave one cell's modulus a fifth too high. The moduli are Voigt's averages, an upper bound. Neighbours are counted within 1.32 times the cation's usual distance to its three nearest anions, and their means are over the cations. The mean bond length averages each kind of bond's median. The formation energy is from the elements' crystals and molecules, whose runs had their own cutoff and k-meshes, with no correction. The electrons' responses are plain r²SCAN's. The spectrum is of independent electrons on a finer mesh, with the empty bands raised by HSE06's shift. Tauc's line is fitted where α is 30,000 to 200,000 per cm, and no gap is given where it ends well below the cells' lowest transitions. The index is at 633 nm, from ε∞ in a finite field, with that spectrum's dispersion.", "check_against_measurements": {"summary": "Against measurements on dense films and bulk glasses of oxides and oxynitrides, this method's mean error, and its root-mean-square error in a change, were: density 1% low and 5% (45 cases); Young's modulus 18% low and 21% (29 cases); index 1% high and 3% (34 cases); dielectric constant κ 3% low and 37% (76 cases); Tauc gap 13% low and 23% (31 cases, and 1 with no value). Over amorphous materials of all sorts, they were 1% high and 2% for 50 bond lengths, and 1% high and 13% for 53 coordination numbers. No formation energy or thermal conductivity was compared.", "properties": {"density": {"bar": "met", "least_change_taken_as_resolved": "12%"}, "Young's modulus": {"bar": "missed, with an error in a change of 21% (23% among films), against a bar of 11% and 64% for predicting no change", "least_change_taken_as_resolved": "26%"}, "refractive index": {"bar": "missed, with an error in a change of 4.1% among films, against a bar of 3.5% and 19% for predicting no change", "least_change_taken_as_resolved": "7%"}, "dielectric constant κ": {"bar": "missed, with an error in a change of 37% (45% among films), against a bar of 15% and 90% for predicting no change", "least_change_taken_as_resolved": "57%"}, "Tauc gap": {"bar": "missed, with an error in a change of 23%, against a bar of 9% and 39% for predicting no change", "least_change_taken_as_resolved": "26%"}, "mean bond length": {"bar": "missed, with an error in a change of 2.7% among films, against a bar of 2% and 22% for predicting no change", "least_change_taken_as_resolved": "4%"}, "mean coordination number": {"bar": "missed, with an error in a change of 13% (15% among films), against a bar of 10% and 69% for predicting no change", "least_change_taken_as_resolved": "17%"}}}, "caution": "Some of these results are doubtful; see the notes after them.", "atoms_in_the_cell": {"B": 4, "N": 24, "O": 38, "Si": 34}, "density_g_per_cm3": 2.431, "youngs_modulus_gpa": 110.416, "mean_coordination": 3.895, "mean_bond_length_angstrom": 1.664, "formation_energy_ev_per_atom": -2.078, "bulk_modulus_gpa": 77.294, "shear_modulus_gpa": 43.749, "failures": [], "structure_from_the_learned_potential": {"cubic_cell_side_angstrom": 11.015, "positions_angstrom": {"B": [[1.351, 8.931, 7.607], [7.403, 5.372, 1.298], [1.609, 7.168, 3.147], [6.202, 7.712, 8.828]], "N": [[0.034, 3.22, 5.528], [0.113, 5.04, 0.936], [1.646, 3.233, 10.11], [10.6, 2.763, 8.287], [4.747, 3.179, 2.156], [8.407, 4.882, 0.368], [4.909, 2.501, 10.412], [6.376, 7.337, 4.206], [3.784, 0.729, 6.25], [2.549, 4.654, 1.12], [7.706, 2.784, 9.156], [0.772, 8.351, 3.291], [5.423, 0.446, 1.478], [0.693, 10.09, 8.157], [7.952, 8.141, 6.367], [5.223, 8.723, 6.255], [1.607, 3.231, 2.999], [7.144, 8.82, 8.578], [2.939, 1.673, 0.947], [6.96, 6.497, 8.557], [0.486, 0.637, 10.053], [2.877, 1.216, 8.926], [5.166, 2.08, 7.692], [2.978, 9.763, 4.515]], "O": [[5.456, 4.402, 8.688], [4.918, 10.44, 8.337], [9.674, 6.803, 8.274], [5.961, 4.356, 4.482], [9.3, 7.321, 10.992], [4.866, 5.94, 2.618], [7.329, 4.406, 6.741], [8.35, 3.366, 4.451], [3.711, 1.043, 3.436], [2.243, 3.043, 7.066], [7.238, 2.401, 0.727], [5.105, 9.599, 10.788], [2.785, 10.154, 1.877], [2.786, 9.688, 9.741], [5.338, 5.948, 6.49], [9.762, 6.63, 2.342], [0.991, 5.952, 9.702], [5.551, 8.739, 2.118], [3.591, 7.28, 5.194], [0.957, 7.65, 7.66], [4.844, 7.852, 9.036], [2.609, 9.134, 7.082], [1.229, 5.896, 3.383], [7.027, 6.701, 1.444], [9.868, 2.648, 10.808], [9.031, 8.364, 4.001], [9.888, 9.219, 1.662], [2.844, 7.602, 2.701], [6.982, 4.478, 2.208], [7.573, 9.577, 0.636], [10.237, 1.708, 3.862], [6.673, 10.884, 6.573], [9.173, 0.511, 8.538], [8.78, 1.957, 6.473], [1.576, 1.098, 4.798], [8.369, 5.861, 4.89], [0.542, 5.116, 7.322], [9.683, 9.54, 10.026]], "Si": [[8.33, 3.21, 10.799], [8.989, 2.073, 8.081], [5.269, 0.471, 7.137], [6.268, 5.282, 7.627], [8.233, 7.506, 7.972], [3.386, 1.943, 7.439], [5.207, 7.181, 5.475], [10.392, 10.664, 9.153], [9.693, 5.971, 0.832], [6.027, 9.876, 1.026], [5.64, 2.129, 0.959], [3.538, 8.808, 5.818], [0.627, 3.517, 7.086], [7.464, 4.519, 5.117], [5.907, 2.868, 9.014], [1.216, 4.759, 2.246], [3.729, 0.47, 1.908], [5.906, 7.218, 2.561], [9.033, 8.904, 0.327], [4.36, 9.388, 9.419], [0.181, 2.324, 9.865], [0.736, 2.338, 4.202], [9.524, 2.511, 5.128], [3.145, 2.195, 10.327], [0.249, 6.363, 8.286], [1.823, 10.917, 9.203], [1.391, 4.783, 10.815], [3.037, 0.427, 4.774], [2.344, 9.13, 3.055], [7.995, 7.44, 4.818], [5.534, 4.473, 2.916], [6.723, 9.263, 6.926], [3.017, 3.15, 1.88], [10.148, 8.149, 2.849]]}}, "structure_relaxed_by_dft": {"cubic_cell_side_angstrom": 10.989, "positions_angstrom": {"B": [[1.346, 8.923, 7.574], [7.382, 5.362, 1.3], [1.6, 7.134, 3.135], [6.198, 7.686, 8.836]], "N": [[0.024, 3.201, 5.508], [0.117, 5.05, 0.919], [1.65, 3.235, 10.074], [10.572, 2.767, 8.265], [4.736, 3.167, 2.156], [8.384, 4.867, 0.374], [4.895, 2.491, 10.392], [6.368, 7.309, 4.199], [3.793, 0.734, 6.212], [2.536, 4.627, 1.124], [7.684, 2.779, 9.142], [0.769, 8.327, 3.273], [5.405, 0.446, 1.477], [0.69, 10.082, 8.12], [7.939, 8.119, 6.361], [5.216, 8.71, 6.234], [1.595, 3.208, 2.993], [7.138, 8.793, 8.564], [2.927, 1.666, 0.935], [6.97, 6.467, 8.579], [0.485, 0.644, 10.029], [2.873, 1.217, 8.893], [5.155, 2.082, 7.669], [2.98, 9.728, 4.487]], "O": [[5.418, 4.394, 8.683], [4.925, 10.414, 8.316], [9.662, 6.778, 8.259], [5.935, 4.346, 4.496], [9.264, 7.303, 10.955], [4.846, 5.918, 2.619], [7.32, 4.391, 6.75], [8.317, 3.353, 4.434], [3.686, 1.042, 3.414], [2.241, 3.039, 7.036], [7.224, 2.395, 0.735], [5.079, 9.573, 10.767], [2.763, 10.121, 1.852], [2.771, 9.664, 9.705], [5.341, 5.947, 6.507], [9.727, 6.628, 2.335], [1.012, 5.95, 9.668], [5.526, 8.723, 2.123], [3.587, 7.25, 5.182], [0.954, 7.641, 7.613], [4.831, 7.829, 9.006], [2.607, 9.129, 7.054], [1.22, 5.864, 3.39], [7.0, 6.692, 1.438], [9.848, 2.644, 10.79], [9.006, 8.36, 3.991], [9.868, 9.21, 1.644], [2.839, 7.566, 2.677], [6.97, 4.476, 2.225], [7.55, 9.558, 0.625], [10.2, 1.683, 3.844], [6.677, 10.867, 6.557], [9.14, 0.519, 8.526], [8.752, 1.941, 6.452], [1.558, 1.074, 4.796], [8.362, 5.845, 4.893], [0.548, 5.109, 7.287], [9.67, 9.507, 9.982]], "Si": [[8.312, 3.203, 10.78], [8.961, 2.079, 8.06], [5.27, 0.477, 7.115], [6.264, 5.271, 7.644], [8.222, 7.481, 7.964], [3.382, 1.936, 7.407], [5.204, 7.158, 5.469], [10.367, 10.648, 9.126], [9.662, 5.962, 0.828], [6.005, 9.854, 1.028], [5.627, 2.126, 0.966], [3.538, 8.786, 5.797], [0.625, 3.509, 7.061], [7.445, 4.508, 5.122], [5.887, 2.863, 8.998], [1.199, 4.739, 2.242], [3.708, 0.461, 1.889], [5.881, 7.199, 2.561], [9.008, 8.889, 0.311], [4.346, 9.362, 9.391], [0.184, 2.329, 9.843], [0.724, 2.315, 4.191], [9.488, 2.492, 5.106], [3.134, 2.198, 10.295], [0.266, 6.355, 8.254], [1.816, 10.901, 9.175], [1.403, 4.783, 10.784], [3.025, 0.417, 4.753], [2.339, 9.094, 3.033], [7.981, 7.425, 4.813], [5.518, 4.455, 2.925], [6.711, 9.247, 6.919], [3.004, 3.128, 1.885], [10.118, 8.146, 2.838]]}}, "notes_on_the_results": {"known_limit": "Over the 6 cells of amorphous Si₉₁B₉ oxynitride with 38% N, 5 of the 20 B atoms have only two neighbours. The learned potential's fast quench often leaves such atoms, so boron's coordination here, and the properties that depend on it, needn't be a real glass's."}, "run_times": ["melt and quench on the learned potential PET-MAD-S 1.6 (with VASP's single points, to correct its pressure), 6 runs (98 to 100 atoms): 4,871 to 7,073 s each on 4 vCPUs (AMD EPYC).", "r²SCAN+rVV10 relaxation in VASP, 6 runs (98 to 100 atoms): 173 to 538 s each on 16 vCPUs (AMD EPYC, Intel Xeon).", "r²SCAN response to a field in VASP, 4 runs (98 to 100 atoms): 645 to 1,635 s each on 16 vCPUs (AMD EPYC, Intel Xeon).", "r²SCAN+rVV10 force constants in VASP, 4 runs (98 to 100 atoms): 393 to 530 s each on 16 vCPUs (AMD EPYC, Intel Xeon).", "r²SCAN+rVV10 elastic constants in VASP, 6 runs (98 to 100 atoms): 638 to 1,692 s each on 16 vCPUs (AMD EPYC, Intel Xeon).", "HSE06 levels in VASP, 4 runs (98 to 100 atoms): 102 to 399 s each on 16 vCPUs (AMD EPYC, Intel Xeon).", "r²SCAN optical spectrum in VASP, 4 runs (98 to 100 atoms): 294 to 815 s each on 16 vCPUs (AMD EPYC, Intel Xeon).", "r²SCAN response to a field in VASP (again, by damped steps, as the Born charges had missed their sum rule), 2 runs (98 to 100 atoms): 1,176 to 2,741 s each on 16 vCPUs (Intel Xeon)."]}